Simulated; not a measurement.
{"material": "amorphous Si₀.₇Al₀.₃O₁.₅₉N₀.₁₈ on monolayer MoS₂", "family": "amorphous insulators on monolayer channels", "design": {"channel": "MoS2", "host": "Si", "guest": "Al", "share": 0.3, "nitrogen": 0.1}, "what": "one cell of amorphous Si₀.₇Al₀.₃O₁.₅₉N₀.₁₈", "formula": "Al13N7O69Si30", "method": "Quenched from the melt with the learned potential PET-MAD, which also gave the vibrations, and relaxed with its cell in r²SCAN (our DFT code). The gap with vibrations is from one snapshot, so its difference from the gap at rest is noisy. A gap is at Γ. It passes over one filled level for every 20 anions, and up to as many empty ones that are spread over fewer than ten atoms. The optical permittivity is from r²SCAN in VASP.", "check_against_measurements": {"summary": "This method failed its check, against 20 barriers for holes by photoemission on MoS₂ and WS₂ of one or more layers. A change of insulator was 1.31 eV off (root mean square), where 0.5 was allowed and predicting no change gives 1.28. The values were 1.0 eV off, and the worst, one each of TiO₂ and ZnO, 2.5 eV. Three changes of channel on silica were 0.95 eV off, against 0.57. Six conduction edges by internal photoemission were from 0.4 eV too low to 1.4 eV too high. These figures are from before hydrogen was tethered to the anions in the melt. The channel's gap, which the barrier for electrons subtracts, is unchecked, as are the density, the permittivity and the bonds.", "properties": {}}, "caveats": ["By our own rule, a cell is partly crystallised if its cations' strongest Bragg peak is over half a perfect crystal's. Glassy ones have 0.15 to 0.4 of it, and some lie between.", "The hybrid's gaps of these glasses can miss those of real films by about 2 eV either way. Silica's is 9.9 eV against a measured 8.9 (Afanas'ev and Stesmans, 2000)."], "quench_ps": 13.8, "partly_crystallised": false, "density_g_cm3": 2.419, "optical_permittivity_zz": 2.354, "gap_ev": {"r2scan": 4.989, "hse06": 6.075, "dielectric_dependent_pbe0": 8.585, "dielectric_dependent_pbe0_with_vibrations": 8.28}, "cations": {"Al": {"anions_around": 4.385, "median_bond_angstrom": 1.798}, "Si": {"anions_around": 4.0, "median_bond_angstrom": 1.623}}, "largest_force_left_ev_angstrom": 0.054, "structure_from_learned_potential": {"lattice_angstrom": [[11.754, 0.0, 0.0], [0.0, 11.754, 0.0], [0.0, 0.0, 11.754]], "sites_fractional": [["O", 0.3751, 0.4733, 0.2264], ["O", 0.3253, 0.024, 0.5596], ["O", 0.2293, 0.3798, 0.3787], ["O", 0.7485, 0.4553, 0.9048], ["Al", 0.352, 0.6115, 0.269], ["O", 0.3581, 0.2311, 0.8919], ["Si", 0.2662, 0.4869, 0.6999], ["O", 0.6642, 0.0552, 0.224], ["Al", 0.6547, 0.1424, 0.102], ["N", 0.2138, 0.8534, 0.6492], ["O", 0.2522, 0.6729, 0.3495], ["O", 0.5681, 0.564, 0.8288], ["Si", 0.6563, 0.461, 0.8066], ["O", 0.9194, 0.6075, 0.8609], ["Si", 0.6361, 0.8072, 0.692], ["O", 0.3454, 0.9265, 0.8345], ["Si", 0.5539, 0.2458, 0.4934], ["Al", 0.1005, 0.9383, 0.5627], ["Al", 0.4, 0.0176, 0.1334], ["Al", 0.2175, 0.9637, 0.7745], ["Si", 0.5601, 0.0442, 0.3158], ["O", 0.0642, 0.6872, 0.4724], ["Si", 0.0035, 0.182, 0.5041], ["Si", 0.1092, 0.3583, 0.3128], ["O", 0.9993, 0.8287, 0.0422], ["Si", 0.3549, 0.7722, 0.055], ["Si", 0.3852, 0.1934, 0.0195], ["O", 0.1271, 0.307, 0.1846], ["Al", 0.8779, 0.7292, 0.7921], ["O", 0.5879, 0.3393, 0.7995], ["O", 0.9179, 0.3371, 0.8162], ["Si", 0.5765, 0.0439, 0.9318], ["O", 0.628, 0.4772, 0.2512], ["O", 0.8837, 0.8941, 0.8234], ["O", 0.4492, 0.3219, 0.4431], ["O", 0.4338, 0.0595, 0.2709], ["Si", 0.7148, 0.6841, 0.4803], ["Al", 0.1416, 0.7223, 0.716], ["N", 0.5068, 0.1091, 0.0417], ["O", 0.0592, 0.9821, 0.7037], ["O", 0.4838, 0.643, 0.3466], ["O", 0.1762, 0.5873, 0.6826], ["Si", 0.9545, 0.7803, 0.1664], ["Si", 0.9885, 0.9847, 0.8188], ["N", 0.6815, 0.7131, 0.3423], ["O", 0.5344, 0.2066, 0.6245], ["O", 0.8001, 0.3387, 0.3131], ["N", 0.0208, 0.2903, 0.4126], ["O", 0.2268, 0.8294, 0.0412], ["O", 0.5774, 0.9046, 0.3384], ["O", 0.5062, 0.7863, 0.7326], ["Si", 0.321, 0.3598, 0.4816], ["Si", 0.4428, 0.582, 0.8885], ["O", 0.6668, 0.324, 0.5047], ["O", 0.1195, 0.0994, 0.5344], ["O", 0.1909, 0.89, 0.4413], ["O", 0.8157, 0.4717, 0.141], ["O", 0.4028, 0.3046, 0.0976], ["N", 0.4115, 0.7229, 0.9267], ["O", 0.9551, 0.6418, 0.1471], ["Si", 0.8643, 0.9795, 0.4927], ["Si", 0.3652, 0.4369, 0.0961], ["O", 0.0448, 0.8088, 0.2641], ["N", 0.6595, 0.5505, 0.4745], ["Si", 0.6111, 0.5811, 0.3378], ["O", 0.7065, 0.0704, 0.9736], ["Al", 0.7788, 0.0141, 0.7527], ["O", 0.211, 0.3697, 0.7443], ["O", 0.2261, 0.1223, 0.7365], ["O", 0.5503, 0.9111, 0.9132], ["O", 0.746, 0.1858, 0.7353], ["O", 0.3465, 0.6679, 0.1361], ["O", 0.1012, 0.9684, 0.9033], ["O", 0.6277, 0.7717, 0.5499], ["O", 0.8584, 0.436, 0.501], ["O", 0.8296, 0.8321, 0.1881], ["Si", 0.3002, 0.8862, 0.5334], ["Si", 0.9471, 0.5076, 0.1597], ["Si", 0.9102, 0.3848, 0.3827], ["Si", 0.114, 0.836, 0.9697], ["O", 0.5538, 0.1133, 0.8152], ["O", 0.0044, 0.4406, 0.0431], ["Al", 0.5253, 0.7838, 0.4129], ["Si", 0.1266, 0.359, 0.0534], ["O", 0.4412, 0.5027, 0.0009], ["Al", 0.7255, 0.8593, 0.2882], ["O", 0.3249, 0.4611, 0.5734], ["Al", 0.2264, 0.2578, 0.8365], ["O", 0.95, 0.2217, 0.6259], ["O", 0.6816, 0.284, 0.1324], ["O", 0.4247, 0.8761, 0.1098], ["Al", 0.1406, 0.7594, 0.3644], ["Si", 0.6021, 0.2168, 0.7434], ["O", 0.719, 0.4661, 0.6791], ["Si", 0.9651, 0.7392, 0.5418], ["O", 0.1279, 0.2709, 0.95], ["N", 0.9992, 0.4588, 0.2887], ["O", 0.78, 0.9198, 0.4108], ["O", 0.9286, 0.0877, 0.4377], ["O", 0.5811, 0.1321, 0.4209], ["O", 0.1211, 0.7613, 0.8567], ["O", 0.8378, 0.0132, 0.6186], ["Si", 0.8855, 0.2266, 0.7485], ["O", 0.2947, 0.1028, 0.0725], ["O", 0.2769, 0.2485, 0.5502], ["O", 0.7397, 0.7306, 0.7376], ["Si", 0.4503, 0.839, 0.8488], ["O", 0.4095, 0.8245, 0.4908], ["Si", 0.7245, 0.4422, 0.5436], ["Al", 0.8945, 0.467, 0.8937], ["O", 0.6608, 0.9381, 0.7165], ["O", 0.9123, 0.1028, 0.8195], ["O", 0.9697, 0.8805, 0.5117], ["Si", 0.7267, 0.3878, 0.2051], ["O", 0.9877, 0.7358, 0.6784], ["O", 0.8415, 0.6914, 0.5226], ["O", 0.3578, 0.534, 0.7915], ["O", 0.2325, 0.446, 0.0485], ["Si", 0.2463, 0.1292, 0.5979]]}, "structure_after_r2scan": {"lattice_angstrom": [[12.207, 0.38, 0.24], [0.38, 11.856, -0.352], [0.24, -0.352, 11.386]], "sites_fractional": [["O", 0.3845, 0.4898, 0.2375], ["O", 0.2558, 0.9992, 0.6102], ["O", 0.2094, 0.3785, 0.4162], ["O", 0.7143, 0.4912, 0.9032], ["Al", 0.3761, 0.6304, 0.2752], ["O", 0.359, 0.2328, 0.8947], ["Si", 0.2519, 0.4797, 0.7251], ["O", 0.6766, 0.0634, 0.2037], ["Al", 0.6634, 0.1416, 0.0786], ["N", 0.2186, 0.7935, 0.6111], ["O", 0.2783, 0.685, 0.3882], ["O", 0.5311, 0.564, 0.8145], ["Si", 0.6284, 0.4666, 0.8057], ["O", 0.9026, 0.6048, 0.86], ["Si", 0.6434, 0.8086, 0.6946], ["O", 0.3437, 0.9153, 0.8144], ["Si", 0.5485, 0.2575, 0.484], ["Al", 0.1249, 0.9386, 0.5508], ["Al", 0.4116, 0.0407, 0.1382], ["Al", 0.2308, 0.9028, 0.7337], ["Si", 0.5814, 0.0553, 0.3065], ["O", 0.0671, 0.6828, 0.4436], ["Si", 0.9873, 0.1803, 0.511], ["Si", 0.1009, 0.3567, 0.3404], ["O", 0.0111, 0.7692, 0.0169], ["Si", 0.3361, 0.7951, 0.0681], ["Si", 0.4054, 0.2096, 0.0202], ["O", 0.1439, 0.3059, 0.2123], ["Al", 0.8765, 0.7259, 0.786], ["O", 0.582, 0.3421, 0.8237], ["O", 0.8867, 0.3364, 0.8438], ["Si", 0.5735, 0.0388, 0.9063], ["O", 0.6616, 0.4905, 0.2198], ["O", 0.8876, 0.8892, 0.82], ["O", 0.428, 0.2992, 0.4419], ["O", 0.4575, 0.0738, 0.2754], ["Si", 0.7321, 0.6963, 0.4689], ["Al", 0.1367, 0.7018, 0.6992], ["N", 0.5199, 0.1129, 0.0316], ["O", 0.0788, 0.9567, 0.7131], ["O", 0.5103, 0.6606, 0.3226], ["O", 0.1534, 0.561, 0.6838], ["Si", 0.9592, 0.7626, 0.1511], ["Si", 0.9886, 0.9784, 0.8221], ["N", 0.6994, 0.7222, 0.3276], ["O", 0.552, 0.236, 0.6218], ["O", 0.8084, 0.3363, 0.2893], ["N", 0.0076, 0.2826, 0.4184], ["O", 0.2127, 0.846, 0.0422], ["O", 0.6031, 0.9181, 0.3308], ["O", 0.5201, 0.7791, 0.734], ["Si", 0.3072, 0.3376, 0.5024], ["Si", 0.4201, 0.5937, 0.8957], ["O", 0.6292, 0.3576, 0.4633], ["O", 0.0994, 0.1008, 0.5391], ["O", 0.1972, 0.8779, 0.4143], ["O", 0.8508, 0.4448, 0.102], ["O", 0.4514, 0.3204, 0.0886], ["N", 0.4046, 0.7352, 0.9396], ["O", 0.9257, 0.6342, 0.1718], ["Si", 0.8719, 0.9763, 0.5012], ["Si", 0.3823, 0.4402, 0.1039], ["O", 0.0579, 0.79, 0.2354], ["N", 0.6762, 0.5681, 0.4587], ["Si", 0.6364, 0.5944, 0.3168], ["O", 0.7068, 0.0526, 0.9335], ["Al", 0.7792, 0.0065, 0.7802], ["O", 0.2061, 0.3777, 0.7879], ["O", 0.175, 0.1559, 0.7587], ["O", 0.5301, 0.9152, 0.9161], ["O", 0.7407, 0.1911, 0.7468], ["O", 0.319, 0.7061, 0.1667], ["O", 0.0561, 0.9655, 0.9396], ["O", 0.6407, 0.7888, 0.5435], ["O", 0.8322, 0.4131, 0.5044], ["O", 0.8481, 0.8428, 0.1723], ["Si", 0.2937, 0.7967, 0.4829], ["Si", 0.9577, 0.5015, 0.1711], ["Si", 0.8993, 0.3738, 0.3821], ["Si", 0.1093, 0.8382, 0.9636], ["O", 0.5483, 0.1182, 0.7986], ["O", 0.0568, 0.4629, 0.0795], ["Al", 0.5476, 0.8026, 0.4036], ["Si", 0.1486, 0.3562, 0.0823], ["O", 0.4318, 0.5259, 0.0135], ["Al", 0.7471, 0.8616, 0.2827], ["O", 0.325, 0.434, 0.6041], ["Al", 0.2219, 0.2561, 0.8598], ["O", 0.9335, 0.227, 0.6378], ["O", 0.7051, 0.2794, 0.0989], ["O", 0.4002, 0.8986, 0.1195], ["Al", 0.1443, 0.7526, 0.3406], ["Si", 0.6041, 0.2245, 0.7471], ["O", 0.6823, 0.4596, 0.6704], ["Si", 0.9749, 0.7434, 0.5286], ["O", 0.1317, 0.2632, 0.9816], ["N", 0.988, 0.455, 0.3083], ["O", 0.8, 0.9125, 0.4116], ["O", 0.9153, 0.0882, 0.4454], ["O", 0.6017, 0.1415, 0.4176], ["O", 0.1516, 0.7876, 0.8311], ["O", 0.8326, 0.0021, 0.6326], ["Si", 0.8707, 0.2246, 0.7649], ["O", 0.318, 0.1442, 0.0972], ["O", 0.2697, 0.2222, 0.5575], ["O", 0.7464, 0.7265, 0.726], ["Si", 0.4465, 0.8355, 0.8486], ["O", 0.4178, 0.8301, 0.4703], ["Si", 0.7016, 0.4481, 0.5298], ["Al", 0.8543, 0.4779, 0.8993], ["O", 0.664, 0.9348, 0.7399], ["O", 0.9098, 0.0987, 0.822], ["O", 0.9869, 0.8839, 0.5114], ["Si", 0.7505, 0.3827, 0.1733], ["O", 0.9896, 0.726, 0.6693], ["O", 0.8551, 0.7037, 0.5052], ["O", 0.3227, 0.5578, 0.8127], ["O", 0.2596, 0.4205, 0.0648], ["Si", 0.2084, 0.1304, 0.6249]]}, "run_times": ["r²SCAN and HSE06 on the channel in our DFT code, 2 runs (3 to 12 atoms): 8 to 30 s each on 16 vCPUs (AMD EPYC, Intel Xeon).", "melt, quench and vibrations of the glass with PET-MAD, 6 runs (119 atoms): 1,341 to 2,160 s each on 4 vCPUs (AMD EPYC, Intel Xeon).", "r²SCAN relaxation of the glass in our DFT code, 6 runs (119 atoms): 107 to 405 s each on 16 vCPUs (AMD EPYC, Intel Xeon).", "levels of the glass in our DFT code, once with HSE06 and twice with dielectric-dependent PBE0, 6 runs (119 atoms): 224 to 442 s each on 16 vCPUs (AMD EPYC, Intel Xeon).", "melt and quench of the film with PET-MAD, 16 runs (142 atoms): 2,195 to 3,516 s each on 4 vCPUs (AMD EPYC).", "relaxation of the sheet on the film with PET-MAD and D3, 16 runs (178 atoms): 545 to 875 s each on 4 vCPUs (AMD EPYC).", "r²SCAN+rVV10 relaxation of the stack in our DFT code, 16 runs (178 atoms): 58 to 179 s each on 16 vCPUs (AMD EPYC, Intel Xeon)."]}